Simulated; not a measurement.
{"formula": "HgInPSe", "space_group": "R3m", "property": "orbital make-up of the electronic states", "method": {"name": "r²SCAN+rVV10, with Löwdin's projections of the states", "program": "our DFT code", "known_error": "In our tests on 61 crystals, our DFT code and VASP agreed within 0.05 eV on a centre and 1 point on a share nine times in ten, but another choice of orbitals often changes a share by 10 to 60% of itself, and typically moves a centre by 0.1 eV, or by 0.3 for an early metal's d and 0.7 for a metal's p."}, "notes": ["Our DFT code projects the states on free atoms' orbitals, made orthogonal by Löwdin's method, and our own script averages over energy, so counts and shares are approximate.", "A shell's centre is the mean energy of the middle 80% of its filled states, over all its element's atoms, and its marks are the means around their 10% and 90% points. Its count includes its share of the bonds, so a formally empty shell has one too.", "Energies are from the valence-band top, and states are counted down to −17 eV. A shell may have gaps between its marks, so its centre is a mean and needn't be a level. Weight in a distant band can pull a mark far out, and the centre too.", "The shares of the highest filled and the lowest empty state are means over any states that are degenerate with them. Those within 0.3 eV can differ, since a flatter band nearby can outweigh that state.", "These states are calculated without spin–orbit coupling, which would split Hg 5d, In 5p and Se 4p, and could mix or swap the make-up of the band edges.", "The remaining notes are on the crystal's structure and ground state.", "The ground state's two gaps alone don't show whether spin–orbit coupling has inverted the bands."], "caution": "Some of these results are doubtful; see the notes after them.", "structure": {"cell": {"a": 4.213, "c": 21.064}, "sites": [["Hg", "3a", 0, 0, 0], ["In", "3a", 0, 0, 0.4868], ["P", "3a", 0, 0, 0.1171], ["Se", "3a", 0, 0, 0.6111]], "relaxed_in": "r²SCAN+rVV10", "starting_structure": "a calculated one, made by putting other elements into a structure from the Materials Project or the Crystallography Open Database and relaxing it with the learned potential PET-OMat"}, "values": {"filled_shells": {"Hg 5d": {"electrons_per_atom": 9.9, "centre_eV": -6.74, "lower_mark_eV": -7.1, "upper_mark_eV": -5.5}, "In 5s": {"electrons_per_atom": 1.0, "centre_eV": -6.21, "lower_mark_eV": -11.4, "upper_mark_eV": -3.2}, "In 5p": {"electrons_per_atom": 1.6, "centre_eV": null, "lower_mark_eV": null, "upper_mark_eV": -1.5}, "P 3p": {"electrons_per_atom": 3.9, "centre_eV": -2.7, "lower_mark_eV": -6.1, "upper_mark_eV": -1.0}, "Se 4p": {"electrons_per_atom": 4.9, "centre_eV": -2.5, "lower_mark_eV": -6.0, "upper_mark_eV": -0.8}}, "shares_within_0.3_eV_of_the_valence_band_top_percent": {"Se 4p": 56, "P 3p": 31, "Hg 5d": 7, "In 5p": 3, "the rest": 3}, "shares_within_0.3_eV_of_the_conduction_band_bottom_percent": {"In 5s": 16, "P 3p": 14, "Se 4p": 11, "In 5p": 3, "Hg 5d": 2, "the rest": 54}, "shares_of_the_highest_filled_state_percent": {"Se 4p": 56, "P 3p": 34, "Hg 5d": 7, "In 5p": 2, "the rest": 2}, "shares_of_the_lowest_empty_state_percent": {"In 5s": 19, "P 3p": 11, "Se 4p": 4, "In 5p": 2, "Hg 5d": 2, "the rest": 62}}, "ground_state": {"method": "r²SCAN+rVV10", "program": "our DFT code", "energy_above_hull_meV_per_atom": 29, "magnetic_order": "none"}, "notes_on_the_results": {"notes": ["Part of In 5p lies far down, among the s bands, which pull its lower mark down to −11.5 eV, and can pull its centre too, which comes out at −4.79 eV, so neither is given as a value.", "At the conduction-band bottom the band is so light that few k-points lie near it, so the shares within 0.3 eV of it may be off by 10 points.", "The rest of the states lies in shells that aren't named, such as most elements' outer s, or in no orbital, as between the atoms. At the conduction-band bottom it is so large that the named shells are a poor description. Most metals' empty p shells aren't projected on, so their neighbours' counts and shares take in part of that weight.", "The remaining notes are on the crystal's structure and ground state.", "In r²SCAN+rVV10, a gap as narrow as this crystal's is often half the real one, or less."]}, "run_times": {"this_property": ["Our DFT code, r²SCAN+rVV10 single point with density of states (4 atoms, 8×8×8 k-mesh, 16×16×16 k-mesh for the density of states): 15 s on 16 vCPUs (AMD EPYC)."]}}